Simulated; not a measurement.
{"material": "amorphous Zr₀.₈Al₀.₂O₁.₉ on GaN", "family": "amorphous insulators on GaN and silicon carbide", "design": {"channel": "GaN", "host": "Zr", "guest": "Al", "share": 0.2, "nitrogen": 0}, "what": "one periodic stack of amorphous Zr₀.₈Al₀.₂O₁.₉ and GaN(0001), with two interfaces", "formula": "Al8Ga120Zr32H18N120O85", "method": "Quenched from the melt with the learned potential PET-MAD, and partly relaxed in r²SCAN with the channel's inner planes held. The barriers use this stack's line-up, HSE06 edges for the channel, and dielectric-dependent PBE0 edges for the vibrating glass. The channel is two mirrored halves, whose backs are capped with hydrogen and face each other across a gap.", "check_against_measurements": {"summary": "Barriers for holes were compared with 18 photoemission values from three groups, mostly of simple oxides on GaN. A change of insulator within one group's values was 0.63 eV off, against 1.03 eV for predicting no change, but among the metal oxides alone it was hardly better than predicting no change. Barriers for electrons failed the same check (1.6 eV off, no better than no change), and oxynitrides, the interface's own dipole and the other properties are unchecked.", "properties": {"barrier for holes": {"bar": "missed, with an error in a change of 0.63 eV, where 0.5 was allowed and predicting no change gives 1.03", "least_change_taken_as_resolved": "0.65 eV"}}, "failed": {"barrier for electrons": "an error in a change of 1.63 eV, against a bar of 0.50 and 1.60 for predicting no change"}}, "known_limit": "Against 12 measured cases on GaN and SiC, ten of this method's conduction edges were within about 0.8 eV, as often high as low. MgO's was about 3 eV too low, and that of an oxide of Al and Ti 1.5 eV too high. So a change in the barrier for electrons between insulators was no better than predicting none.", "caveats": ["By our own rule, a cell is partly crystallised if its cations' strongest Bragg peak is over half a perfect crystal's. Glassy ones have 0.15 to 0.4 of it, and some lie between.", "The hybrid's gaps of these glasses can miss those of real films by about 2 eV either way. Silica's is 9.9 eV against a measured 8.9 (Afanas'ev and Stesmans, 2000), and MgO's barriers on GaN are 2.3 eV for holes and 0.1 for electrons, against a measured 1.2 and 2.8 (Supardan and colleagues, 2019)."], "against_photoemission": "This very pair wasn't compared. In the check's ZrO₂ on GaN, the insulator's conduction edge over the channel's valence edge is 0.32 eV below one group's measured value, and the barrier for holes is 0.75 eV above one group's measured value. This design may miss by another amount.", "quench_ps": 13.8, "partly_crystallised": false, "strongest_bragg_peak_of_the_cations": 0.29, "barriers_ev": {"electrons": 1.754, "holes": 0.89}, "r2scan_gap_at_one_k_point_ev": 2.164, "largest_force_left_ev_angstrom": 0.098, "structure_from_learned_potential": {"lattice_angstrom": [[9.567, 5.524, 0.0], [-9.567, 5.524, 0.0], [0.0, 0.0, 46.02]], "sites_fractional": [["Ga", 0.0086, 0.5038, 0.609], ["Ga", 0.1708, 0.8361, 0.6099], ["Ga", 0.0006, 0.9969, 0.6069], ["Ga", 0.1712, 0.3305, 0.6086], ["Ga", 0.3384, 0.666, 0.6111], ["Ga", 0.3393, 0.1688, 0.6102], ["Ga", 0.5031, 0.5025, 0.6099], ["Ga", 0.6685, 0.831, 0.6107], ["Ga", 0.5031, 0.0003, 0.6095], ["Ga", 0.6723, 0.3338, 0.6105], ["Ga", 0.8362, 0.6613, 0.609], ["Ga", 0.834, 0.1632, 0.6093], ["N", 0.1754, 0.6713, 0.5958], ["N", 0.3374, 0.0022, 0.5962], ["N", 0.171, 0.1636, 0.595], ["N", 0.335, 0.5, 0.5956], ["N", 0.5023, 0.8328, 0.5962], ["N", 0.5054, 0.3365, 0.5964], ["N", 0.6706, 0.6665, 0.5962], ["N", 0.8323, 0.9961, 0.5949], ["N", 0.6692, 0.166, 0.5957], ["N", 0.8389, 0.4978, 0.595], ["N", 0.0025, 0.8302, 0.5952], ["N", 0.0029, 0.3319, 0.5966], ["Ga", 0.1685, 0.6678, 0.5535], ["Ga", 0.3338, 0.0005, 0.5535], ["Ga", 0.1678, 0.1664, 0.5529], ["Ga", 0.3337, 0.5006, 0.5533], ["Ga", 0.5001, 0.8332, 0.5537], ["Ga", 0.5011, 0.3341, 0.5538], ["Ga", 0.6673, 0.667, 0.5536], ["Ga", 0.8324, 0.9991, 0.553], ["Ga", 0.667, 0.1669, 0.5534], ["Ga", 0.834, 0.4995, 0.5531], ["Ga", 0.0005, 0.8325, 0.553], ["Ga", 0.0002, 0.3331, 0.5536], ["N", 0.0, 0.5, 0.5393], ["N", 0.1667, 0.8333, 0.5393], ["N", 0.0, 0.0, 0.5393], ["N", 0.1667, 0.3333, 0.5393], ["N", 0.3333, 0.6667, 0.5393], ["N", 0.3333, 0.1667, 0.5393], ["N", 0.5, 0.5, 0.5393], ["N", 0.6667, 0.8333, 0.5393], ["N", 0.5, 0.0, 0.5393], ["N", 0.6667, 0.3333, 0.5393], ["N", 0.8333, 0.6667, 0.5393], ["N", 0.8333, 0.1667, 0.5393], ["Ga", 0.0, 0.5, 0.4968], ["Ga", 0.1667, 0.8333, 0.4968], ["Ga", 0.0, 0.0, 0.4968], ["Ga", 0.1667, 0.3333, 0.4968], ["Ga", 0.3333, 0.6667, 0.4968], ["Ga", 0.3333, 0.1667, 0.4968], ["Ga", 0.5, 0.5, 0.4968], ["Ga", 0.6667, 0.8333, 0.4968], ["Ga", 0.5, 0.0, 0.4968], ["Ga", 0.6667, 0.3333, 0.4968], ["Ga", 0.8333, 0.6667, 0.4968], ["Ga", 0.8333, 0.1667, 0.4968], ["N", 0.1667, 0.6667, 0.4829], ["N", 0.3333, 1.0, 0.4829], ["N", 0.1667, 0.1667, 0.4829], ["N", 0.3333, 0.5, 0.4829], ["N", 0.5, 0.8333, 0.4829], ["N", 0.5, 0.3333, 0.4829], ["N", 0.6667, 0.6667, 0.4829], ["N", 0.8333, 1.0, 0.4829], ["N", 0.6667, 0.1667, 0.4829], ["N", 0.8333, 0.5, 0.4829], ["N", 0.0, 0.8333, 0.4829], ["N", 1.0, 0.3333, 0.4829], ["Ga", 0.1667, 0.6667, 0.4404], ["Ga", 0.3333, 1.0, 0.4404], ["Ga", 0.1667, 0.1667, 0.4404], ["Ga", 0.3333, 0.5, 0.4404], ["Ga", 0.5, 0.8333, 0.4404], ["Ga", 0.5, 0.3333, 0.4404], ["Ga", 0.6667, 0.6667, 0.4404], ["Ga", 0.8333, 1.0, 0.4404], ["Ga", 0.6667, 0.1667, 0.4404], ["Ga", 0.8333, 0.5, 0.4404], ["Ga", 0.0, 0.8333, 0.4404], ["Ga", 1.0, 0.3333, 0.4404], ["N", 0.0, 0.5, 0.4265], ["N", 0.1667, 0.8333, 0.4265], ["N", 0.0, 0.0, 0.4265], ["N", 0.1667, 0.3333, 0.4265], ["N", 0.3333, 0.6667, 0.4265], ["N", 0.3333, 0.1667, 0.4265], ["N", 0.5, 0.5, 0.4265], ["N", 0.6667, 0.8333, 0.4265], ["N", 0.5, 0.0, 0.4265], ["N", 0.6667, 0.3333, 0.4265], ["N", 0.8333, 0.6667, 0.4265], ["N", 0.8333, 0.1667, 0.4265], ["Ga", 0.0, 0.5, 0.3839], ["Ga", 0.1667, 0.8333, 0.3839], ["Ga", 0.0, 0.0, 0.3839], ["Ga", 0.1667, 0.3333, 0.3839], ["Ga", 0.3333, 0.6667, 0.3839], ["Ga", 0.3333, 0.1667, 0.3839], ["Ga", 0.5, 0.5, 0.3839], ["Ga", 0.6667, 0.8333, 0.3839], ["Ga", 0.5, 0.0, 0.3839], ["Ga", 0.6667, 0.3333, 0.3839], ["Ga", 0.8333, 0.6667, 0.3839], ["Ga", 0.8333, 0.1667, 0.3839], ["N", 0.1667, 0.6667, 0.37], ["N", 0.3333, 1.0, 0.37], ["N", 0.1667, 0.1667, 0.37], ["N", 0.3333, 0.5, 0.37], ["N", 0.5, 0.8333, 0.37], ["N", 0.5, 0.3333, 0.37], ["N", 0.6667, 0.6667, 0.37], ["N", 0.8333, 1.0, 0.37], ["N", 0.6667, 0.1667, 0.37], ["N", 0.8333, 0.5, 0.37], ["N", 0.0, 0.8333, 0.37], ["N", 1.0, 0.3333, 0.37], ["H", 0.3333, 1.0, 0.3479], ["H", 0.1667, 0.1667, 0.3479], ["H", 0.3333, 0.5, 0.3479], ["H", 0.5, 0.8333, 0.3479], ["H", 0.6667, 0.6667, 0.3479], ["H", 0.6667, 0.1667, 0.3479], ["H", 0.8333, 0.5, 0.3479], ["H", 0.0, 0.8333, 0.3479], ["H", 1.0, 0.3333, 0.3479], ["Ga", 0.9979, 0.5011, 0.9986], ["Ga", 0.1657, 0.8312, 0.9999], ["Ga", 0.9987, 0.9996, 0.0072], ["Ga", 0.164, 0.3349, 0.0008], ["Ga", 0.331, 0.6646, 0.9979], ["Ga", 0.333, 0.1671, 0.0003], ["Ga", 0.5035, 0.5023, 0.0012], ["Ga", 0.6608, 0.8312, 0.0009], ["Ga", 0.4967, 0.9981, 0.0], ["Ga", 0.6693, 0.3318, 0.0011], ["Ga", 0.8305, 0.6664, 0.9999], ["Ga", 0.8306, 0.1677, 0.998], ["N", 0.1655, 0.6646, 0.0137], ["N", 0.3296, 0.9995, 0.014], ["N", 0.1653, 0.1677, 0.0141], ["N", 0.3349, 0.5011, 0.0134], ["N", 0.4949, 0.8302, 0.0141], ["N", 0.5015, 0.3334, 0.0144], ["N", 0.6686, 0.6703, 0.0149], ["N", 0.8314, 0.001, 0.0133], ["N", 0.6646, 0.1627, 0.014], ["N", 0.8332, 0.5021, 0.0138], ["N", 0.9995, 0.8326, 0.014], ["N", 0.9933, 0.3323, 0.0137], ["Ga", 0.1669, 0.6658, 0.056], ["Ga", 0.333, 0.9999, 0.0563], ["Ga", 0.1685, 0.1686, 0.0572], ["Ga", 0.3342, 0.5013, 0.056], ["Ga", 0.4983, 0.8323, 0.0563], ["Ga", 0.5008, 0.3337, 0.0565], ["Ga", 0.6672, 0.6671, 0.0568], ["Ga", 0.8313, 0.0006, 0.0569], ["Ga", 0.6663, 0.1659, 0.0563], ["Ga", 0.8339, 0.5002, 0.0562], ["Ga", 0.0002, 0.8314, 0.0572], ["Ga", 0.9983, 0.3334, 0.056], ["N", 0.0, 0.5, 0.0703], ["N", 0.1667, 0.8333, 0.0703], ["N", 0.0, 0.0, 0.0703], ["N", 0.1667, 0.3333, 0.0703], ["N", 0.3333, 0.6667, 0.0703], ["N", 0.3333, 0.1667, 0.0703], ["N", 0.5, 0.5, 0.0703], ["N", 0.6667, 0.8333, 0.0703], ["N", 0.5, 0.0, 0.0703], ["N", 0.6667, 0.3333, 0.0703], ["N", 0.8333, 0.6667, 0.0703], ["N", 0.8333, 0.1667, 0.0703], ["Ga", 0.0, 0.5, 0.1129], ["Ga", 0.1667, 0.8333, 0.1129], ["Ga", 0.0, 0.0, 0.1129], ["Ga", 0.1667, 0.3333, 0.1129], ["Ga", 0.3333, 0.6667, 0.1129], ["Ga", 0.3333, 0.1667, 0.1129], ["Ga", 0.5, 0.5, 0.1129], ["Ga", 0.6667, 0.8333, 0.1129], ["Ga", 0.5, 0.0, 0.1129], ["Ga", 0.6667, 0.3333, 0.1129], ["Ga", 0.8333, 0.6667, 0.1129], ["Ga", 0.8333, 0.1667, 0.1129], ["N", 0.1667, 0.6667, 0.1268], ["N", 0.3333, 1.0, 0.1268], ["N", 0.1667, 0.1667, 0.1268], ["N", 0.3333, 0.5, 0.1268], ["N", 0.5, 0.8333, 0.1268], ["N", 0.5, 0.3333, 0.1268], ["N", 0.6667, 0.6667, 0.1268], ["N", 0.8333, 1.0, 0.1268], ["N", 0.6667, 0.1667, 0.1268], ["N", 0.8333, 0.5, 0.1268], ["N", 0.0, 0.8333, 0.1268], ["N", 1.0, 0.3333, 0.1268], ["Ga", 0.1667, 0.6667, 0.1693], ["Ga", 0.3333, 1.0, 0.1693], ["Ga", 0.1667, 0.1667, 0.1693], ["Ga", 0.3333, 0.5, 0.1693], ["Ga", 0.5, 0.8333, 0.1693], ["Ga", 0.5, 0.3333, 0.1693], ["Ga", 0.6667, 0.6667, 0.1693], ["Ga", 0.8333, 1.0, 0.1693], ["Ga", 0.6667, 0.1667, 0.1693], ["Ga", 0.8333, 0.5, 0.1693], ["Ga", 0.0, 0.8333, 0.1693], ["Ga", 1.0, 0.3333, 0.1693], ["N", 0.0, 0.5, 0.1832], ["N", 0.1667, 0.8333, 0.1832], ["N", 0.0, 0.0, 0.1832], ["N", 0.1667, 0.3333, 0.1832], ["N", 0.3333, 0.6667, 0.1832], ["N", 0.3333, 0.1667, 0.1832], ["N", 0.5, 0.5, 0.1832], ["N", 0.6667, 0.8333, 0.1832], ["N", 0.5, 0.0, 0.1832], ["N", 0.6667, 0.3333, 0.1832], ["N", 0.8333, 0.6667, 0.1832], ["N", 0.8333, 0.1667, 0.1832], ["Ga", 0.0, 0.5, 0.2257], ["Ga", 0.1667, 0.8333, 0.2257], ["Ga", 0.0, 0.0, 0.2257], ["Ga", 0.1667, 0.3333, 0.2257], ["Ga", 0.3333, 0.6667, 0.2257], ["Ga", 0.3333, 0.1667, 0.2257], ["Ga", 0.5, 0.5, 0.2257], ["Ga", 0.6667, 0.8333, 0.2257], ["Ga", 0.5, 0.0, 0.2257], ["Ga", 0.6667, 0.3333, 0.2257], ["Ga", 0.8333, 0.6667, 0.2257], ["Ga", 0.8333, 0.1667, 0.2257], ["N", 0.1667, 0.6667, 0.2397], ["N", 0.3333, 1.0, 0.2397], ["N", 0.1667, 0.1667, 0.2397], ["N", 0.3333, 0.5, 0.2397], ["N", 0.5, 0.8333, 0.2397], ["N", 0.5, 0.3333, 0.2397], ["N", 0.6667, 0.6667, 0.2397], ["N", 0.8333, 1.0, 0.2397], ["N", 0.6667, 0.1667, 0.2397], ["N", 0.8333, 0.5, 0.2397], ["N", 0.0, 0.8333, 0.2397], ["N", 1.0, 0.3333, 0.2397], ["H", 0.3333, 1.0, 0.2618], ["H", 0.1667, 0.1667, 0.2618], ["H", 0.3333, 0.5, 0.2618], ["H", 0.5, 0.8333, 0.2618], ["H", 0.6667, 0.6667, 0.2618], ["H", 0.6667, 0.1667, 0.2618], ["H", 0.8333, 0.5, 0.2618], ["H", 0.0, 0.8333, 0.2618], ["H", 1.0, 0.3333, 0.2618], ["O", 0.268, 0.5531, 0.8093], ["Zr", 0.9571, 0.9209, 0.8881], ["Zr", 0.1904, 0.6898, 0.6745], ["O", 0.5921, 0.0416, 0.8523], ["Al", 0.1974, 0.069, 0.8297], ["O", 0.6831, 0.0386, 0.908], ["O", 0.3198, 0.8904, 0.7016], ["O", 0.0365, 0.1931, 0.7995], ["O", 0.3014, 0.3422, 0.7549], ["O", 0.8332, 0.0317, 0.6994], ["O", 0.1181, 0.4461, 0.7675], ["O", 0.8142, 0.6855, 0.9009], ["O", 0.826, 0.8771, 0.8073], ["Zr", 0.0959, 0.5782, 0.7946], ["Al", 0.3578, 0.7024, 0.8301], ["O", 0.9144, 0.1972, 0.8524], ["Zr", 0.8539, 0.4703, 0.6753], ["O", 0.0752, 0.1154, 0.9025], ["Zr", 0.0895, 0.2638, 0.8782], ["Zr", 0.9761, 0.8166, 0.6741], ["O", 0.9815, 0.6827, 0.7863], ["Zr", 0.606, 0.8848, 0.872], ["O", 0.8211, 0.4707, 0.913], ["O", 0.8359, 0.906, 0.9236], ["O", 0.5099, 0.0093, 0.6503], ["O", 0.2932, 0.0443, 0.7615], ["O", 0.5846, 0.2299, 0.8148], ["Zr", 0.9007, 0.7456, 0.8175], ["O", 0.6977, 0.7238, 0.7558], ["O", 0.494, 0.4915, 0.7905], ["Al", 0.7212, 0.2653, 0.7281], ["Al", 0.7444, 0.9847, 0.9383], ["Zr", 0.2353, 0.3605, 0.7965], ["O", 0.2093, 0.7277, 0.8322], ["O", 0.3455, 0.6641, 0.6524], ["O", 0.8046, 0.1448, 0.9578], ["O", 0.5214, 0.8068, 0.6997], ["O", 0.5928, 0.2394, 0.7539], ["O", 0.8624, 0.2698, 0.7481], ["Zr", 0.7825, 0.2504, 0.8322], ["Zr", 0.509, 0.5509, 0.7469], ["Zr", 0.6607, 0.9862, 0.6767], ["O", 0.1127, 0.9241, 0.8067], ["O", 0.1529, 0.8125, 0.9597], ["O", 0.5335, 0.8143, 0.8214], ["Zr", 0.8679, 0.9072, 0.7304], ["Zr", 0.1873, 0.81, 0.8716], ["Al", 0.9029, 0.0538, 0.8279], ["O", 0.7598, 0.531, 0.8335], ["O", 0.0264, 0.1661, 0.7436], ["O", 0.6527, 0.8326, 0.9611], ["O", 0.6372, 0.8153, 0.6509], ["O", 0.3703, 0.2082, 0.7057], ["O", 0.9883, 0.984, 0.6469], ["O", 0.2888, 0.0189, 0.855], ["O", 0.1475, 0.6598, 0.9086], ["Zr", 0.1969, 0.1392, 0.7349], ["Zr", 0.427, 0.0801, 0.682], ["O", 0.699, 0.3413, 0.6495], ["O", 0.0552, 0.0668, 0.8481], ["Zr", 0.0708, 0.3728, 0.7259], ["O", 0.0146, 0.6722, 0.6935], ["O", 0.9376, 0.423, 0.8152], ["O", 0.5532, 0.48, 0.9084], ["O", 0.5617, 0.7268, 0.9042], ["Zr", 0.5347, 0.3935, 0.8221], ["O", 0.1787, 0.2978, 0.6481], ["Zr", 0.3659, 0.7845, 0.7347], ["Zr", 0.6366, 0.8475, 0.7831], ["Zr", 0.5123, 0.3294, 0.9418], ["Zr", 0.6765, 0.6866, 0.9325], ["O", 0.1762, 0.8466, 0.6507], ["O", 0.7507, 0.4181, 0.7114], ["O", 0.5469, 0.5171, 0.9621], ["O", 0.258, 0.3803, 0.8508], ["O", 0.8321, 0.1272, 0.6489], ["O", 0.8521, 0.6497, 0.6487], ["Zr", 0.0043, 0.1439, 0.6727], ["Zr", 0.1369, 0.473, 0.9343], ["O", 0.9504, 0.3517, 0.6929], ["O", 0.3676, 0.1877, 0.6508], ["O", 0.066, 0.0185, 0.6989], ["O", 0.3436, 0.1968, 0.9612], ["O", 0.97, 0.3236, 0.9088], ["O", 0.4591, 0.5308, 0.7026], ["Zr", 0.7676, 0.262, 0.9215], ["O", 0.9938, 0.5129, 0.9582], ["O", 0.4671, 0.97, 0.9611], ["O", 0.039, 0.9233, 0.7497], ["O", 0.3079, 0.6611, 0.957], ["O", 0.5089, 0.9399, 0.7662], ["O", 0.9952, 0.7858, 0.8558], ["O", 0.7923, 0.9182, 0.8613], ["O", 0.2177, 0.764, 0.7646], ["Zr", 0.4806, 0.0975, 0.7793], ["O", 0.0423, 0.5348, 0.6485], ["O", 0.55, 0.2068, 0.9136], ["O", 0.6119, 0.1218, 0.702], ["O", 0.7775, 0.0939, 0.8043], ["O", 0.32, 0.2296, 0.8123], ["O", 0.5022, 0.3102, 0.8636], ["Al", 0.133, 0.8667, 0.7719], ["O", 0.4478, 0.682, 0.7588], ["Zr", 0.319, 0.8342, 0.9368], ["Zr", 0.3514, 0.3446, 0.6755], ["Al", 0.4969, 0.6684, 0.6721], ["O", 0.3763, 0.919, 0.8951], ["O", 0.7739, 0.9887, 0.7559], ["Zr", 0.9704, 0.6648, 0.9301], ["O", 0.8422, 0.6854, 0.9598], ["O", 0.7291, 0.2992, 0.8721], ["O", 0.4838, 0.5153, 0.6498], ["O", 0.2212, 0.6024, 0.7131], ["O", 0.2471, 0.4259, 0.9055], ["O", 0.3935, 0.6952, 0.8667], ["O", 0.8154, 0.7679, 0.6995], ["Al", 0.8973, 0.1567, 0.7709], ["Zr", 0.4933, 0.1252, 0.8729], ["O", 0.6741, 0.3224, 0.9609], ["Zr", 0.418, 0.5312, 0.8793], ["Zr", 0.7037, 0.4839, 0.8779], ["O", 0.1472, 0.3532, 0.9628], ["O", 0.5647, 0.5533, 0.8516], ["O", 0.0878, 0.8536, 0.9064], ["O", 0.1763, 0.29, 0.7013]]}, "structure_after_r2scan": {"lattice_angstrom": [[9.567, 5.524, 0.0], [-9.567, 5.524, 0.0], [0.0, 0.0, 46.02]], "sites_fractional": [["Ga", 0.0075, 0.5027, 0.6089], ["Ga", 0.1697, 0.8357, 0.61], ["Ga", 0.9992, 0.9965, 0.6075], ["Ga", 0.1697, 0.3291, 0.6089], ["Ga", 0.3369, 0.6649, 0.6109], ["Ga", 0.3384, 0.1681, 0.6101], ["Ga", 0.5017, 0.5012, 0.61], ["Ga", 0.667, 0.8301, 0.6107], ["Ga", 0.5016, 0.9993, 0.6095], ["Ga", 0.6718, 0.3332, 0.6101], ["Ga", 0.8353, 0.661, 0.6091], ["Ga", 0.8321, 0.1617, 0.6093], ["N", 0.1742, 0.6708, 0.5958], ["N", 0.3363, 0.0015, 0.5961], ["N", 0.1699, 0.1627, 0.5951], ["N", 0.3336, 0.4987, 0.5957], ["N", 0.5012, 0.8319, 0.5962], ["N", 0.5046, 0.3359, 0.5963], ["N", 0.6693, 0.6656, 0.5963], ["N", 0.8312, 0.9951, 0.595], ["N", 0.6679, 0.1648, 0.5956], ["N", 0.8386, 0.4978, 0.5949], ["N", 0.0017, 0.8302, 0.5954], ["N", 0.0017, 0.3306, 0.5966], ["Ga", 0.1683, 0.6678, 0.5535], ["Ga", 0.3337, 0.0004, 0.5536], ["Ga", 0.1676, 0.1662, 0.5531], ["Ga", 0.3334, 0.5004, 0.5534], ["Ga", 0.5001, 0.8331, 0.5538], ["Ga", 0.5009, 0.334, 0.5538], ["Ga", 0.6671, 0.6669, 0.5537], ["Ga", 0.8323, 0.9989, 0.5531], ["Ga", 0.6668, 0.1666, 0.5534], ["Ga", 0.8339, 0.4996, 0.5531], ["Ga", 0.0003, 0.8325, 0.5532], ["Ga", 0.0, 0.3329, 0.5536], ["N", 0.0, 0.5, 0.5393], ["N", 0.1667, 0.8333, 0.5393], ["N", 0.0, 0.0, 0.5393], ["N", 0.1667, 0.3333, 0.5393], ["N", 0.3333, 0.6667, 0.5393], ["N", 0.3333, 0.1667, 0.5393], ["N", 0.5, 0.5, 0.5393], ["N", 0.6667, 0.8333, 0.5393], ["N", 0.5, 0.0, 0.5393], ["N", 0.6667, 0.3333, 0.5393], ["N", 0.8333, 0.6667, 0.5393], ["N", 0.8333, 0.1667, 0.5393], ["Ga", 0.0, 0.5, 0.4968], ["Ga", 0.1667, 0.8333, 0.4968], ["Ga", 0.0, 0.0, 0.4968], ["Ga", 0.1667, 0.3333, 0.4968], ["Ga", 0.3333, 0.6667, 0.4968], ["Ga", 0.3333, 0.1667, 0.4968], ["Ga", 0.5, 0.5, 0.4968], ["Ga", 0.6667, 0.8333, 0.4968], ["Ga", 0.5, 0.0, 0.4968], ["Ga", 0.6667, 0.3333, 0.4968], ["Ga", 0.8333, 0.6667, 0.4968], ["Ga", 0.8333, 0.1667, 0.4968], ["N", 0.1667, 0.6667, 0.4829], ["N", 0.3333, 1.0, 0.4829], ["N", 0.1667, 0.1667, 0.4829], ["N", 0.3333, 0.5, 0.4829], ["N", 0.5, 0.8333, 0.4829], ["N", 0.5, 0.3333, 0.4829], ["N", 0.6667, 0.6667, 0.4829], ["N", 0.8333, 1.0, 0.4829], ["N", 0.6667, 0.1667, 0.4829], ["N", 0.8333, 0.5, 0.4829], ["N", 0.0, 0.8333, 0.4829], ["N", 1.0, 0.3333, 0.4829], ["Ga", 0.1667, 0.6667, 0.4404], ["Ga", 0.3333, 1.0, 0.4404], ["Ga", 0.1667, 0.1667, 0.4404], ["Ga", 0.3333, 0.5, 0.4404], ["Ga", 0.5, 0.8333, 0.4404], ["Ga", 0.5, 0.3333, 0.4404], ["Ga", 0.6667, 0.6667, 0.4404], ["Ga", 0.8333, 1.0, 0.4404], ["Ga", 0.6667, 0.1667, 0.4404], ["Ga", 0.8333, 0.5, 0.4404], ["Ga", 0.0, 0.8333, 0.4404], ["Ga", 1.0, 0.3333, 0.4404], ["N", 0.0, 0.5, 0.4265], ["N", 0.1667, 0.8333, 0.4265], ["N", 0.0, 0.0, 0.4265], ["N", 0.1667, 0.3333, 0.4265], ["N", 0.3333, 0.6667, 0.4265], ["N", 0.3333, 0.1667, 0.4265], ["N", 0.5, 0.5, 0.4265], ["N", 0.6667, 0.8333, 0.4265], ["N", 0.5, 0.0, 0.4265], ["N", 0.6667, 0.3333, 0.4265], ["N", 0.8333, 0.6667, 0.4265], ["N", 0.8333, 0.1667, 0.4265], ["Ga", 0.0, 0.5, 0.3839], ["Ga", 0.1667, 0.8333, 0.3839], ["Ga", 0.0, 0.0, 0.3839], ["Ga", 0.1667, 0.3333, 0.3839], ["Ga", 0.3333, 0.6667, 0.3839], ["Ga", 0.3333, 0.1667, 0.3839], ["Ga", 0.5, 0.5, 0.3839], ["Ga", 0.6667, 0.8333, 0.3839], ["Ga", 0.5, 0.0, 0.3839], ["Ga", 0.6667, 0.3333, 0.3839], ["Ga", 0.8333, 0.6667, 0.3839], ["Ga", 0.8333, 0.1667, 0.3839], ["N", 0.1667, 0.6667, 0.37], ["N", 0.3333, 1.0, 0.37], ["N", 0.1667, 0.1667, 0.37], ["N", 0.3333, 0.5, 0.37], ["N", 0.5, 0.8333, 0.37], ["N", 0.5, 0.3333, 0.37], ["N", 0.6667, 0.6667, 0.37], ["N", 0.8333, 1.0, 0.37], ["N", 0.6667, 0.1667, 0.37], ["N", 0.8333, 0.5, 0.37], ["N", 0.0, 0.8333, 0.37], ["N", 1.0, 0.3333, 0.37], ["H", 0.3333, 1.0, 0.3479], ["H", 0.1667, 0.1667, 0.3479], ["H", 0.3333, 0.5, 0.3479], ["H", 0.5, 0.8333, 0.3479], ["H", 0.6667, 0.6667, 0.3479], ["H", 0.6667, 0.1667, 0.3479], ["H", 0.8333, 0.5, 0.3479], ["H", 0.0, 0.8333, 0.3479], ["H", 1.0, 0.3333, 0.3479], ["Ga", 0.9968, 0.5027, 0.9985], ["Ga", 0.1648, 0.8326, 0.9998], ["Ga", 0.9985, 0.0011, 0.0066], ["Ga", 0.1631, 0.3367, 0.0003], ["Ga", 0.3299, 0.6663, 0.9978], ["Ga", 0.3321, 0.1687, 0.0001], ["Ga", 0.5026, 0.5042, 0.0011], ["Ga", 0.66, 0.8329, 0.0007], ["Ga", 0.4957, 0.9996, 0.9998], ["Ga", 0.6683, 0.3335, 0.0008], ["Ga", 0.8295, 0.6679, 0.9997], ["Ga", 0.8298, 0.1695, 0.9978], ["N", 0.1647, 0.6661, 0.0137], ["N", 0.3288, 0.001, 0.0139], ["N", 0.1647, 0.1696, 0.014], ["N", 0.3339, 0.5028, 0.0134], ["N", 0.494, 0.8317, 0.0141], ["N", 0.5008, 0.3351, 0.0144], ["N", 0.668, 0.672, 0.0148], ["N", 0.8311, 0.0026, 0.0131], ["N", 0.6638, 0.1644, 0.0139], ["N", 0.8323, 0.5035, 0.0138], ["N", 0.9987, 0.834, 0.014], ["N", 0.9927, 0.334, 0.0136], ["Ga", 0.1667, 0.6659, 0.0558], ["Ga", 0.333, 0.0, 0.0561], ["Ga", 0.1684, 0.1689, 0.057], ["Ga", 0.3339, 0.5015, 0.0559], ["Ga", 0.498, 0.8325, 0.0561], ["Ga", 0.5007, 0.3338, 0.0564], ["Ga", 0.6671, 0.6673, 0.0567], ["Ga", 0.8313, 0.0008, 0.0567], ["Ga", 0.6662, 0.1661, 0.0561], ["Ga", 0.8337, 0.5003, 0.0561], ["Ga", 0.0001, 0.8316, 0.057], ["Ga", 0.9982, 0.3336, 0.0558], ["N", 0.0, 0.5, 0.0703], ["N", 0.1667, 0.8333, 0.0703], ["N", 0.0, 0.0, 0.0703], ["N", 0.1667, 0.3333, 0.0703], ["N", 0.3333, 0.6667, 0.0703], ["N", 0.3333, 0.1667, 0.0703], ["N", 0.5, 0.5, 0.0703], ["N", 0.6667, 0.8333, 0.0703], ["N", 0.5, 0.0, 0.0703], ["N", 0.6667, 0.3333, 0.0703], ["N", 0.8333, 0.6667, 0.0703], ["N", 0.8333, 0.1667, 0.0703], ["Ga", 0.0, 0.5, 0.1129], ["Ga", 0.1667, 0.8333, 0.1129], ["Ga", 0.0, 0.0, 0.1129], ["Ga", 0.1667, 0.3333, 0.1129], ["Ga", 0.3333, 0.6667, 0.1129], ["Ga", 0.3333, 0.1667, 0.1129], ["Ga", 0.5, 0.5, 0.1129], ["Ga", 0.6667, 0.8333, 0.1129], ["Ga", 0.5, 0.0, 0.1129], ["Ga", 0.6667, 0.3333, 0.1129], ["Ga", 0.8333, 0.6667, 0.1129], ["Ga", 0.8333, 0.1667, 0.1129], ["N", 0.1667, 0.6667, 0.1268], ["N", 0.3333, 1.0, 0.1268], ["N", 0.1667, 0.1667, 0.1268], ["N", 0.3333, 0.5, 0.1268], ["N", 0.5, 0.8333, 0.1268], ["N", 0.5, 0.3333, 0.1268], ["N", 0.6667, 0.6667, 0.1268], ["N", 0.8333, 1.0, 0.1268], ["N", 0.6667, 0.1667, 0.1268], ["N", 0.8333, 0.5, 0.1268], ["N", 0.0, 0.8333, 0.1268], ["N", 1.0, 0.3333, 0.1268], ["Ga", 0.1667, 0.6667, 0.1693], ["Ga", 0.3333, 1.0, 0.1693], ["Ga", 0.1667, 0.1667, 0.1693], ["Ga", 0.3333, 0.5, 0.1693], ["Ga", 0.5, 0.8333, 0.1693], ["Ga", 0.5, 0.3333, 0.1693], ["Ga", 0.6667, 0.6667, 0.1693], ["Ga", 0.8333, 1.0, 0.1693], ["Ga", 0.6667, 0.1667, 0.1693], ["Ga", 0.8333, 0.5, 0.1693], ["Ga", 0.0, 0.8333, 0.1693], ["Ga", 1.0, 0.3333, 0.1693], ["N", 0.0, 0.5, 0.1832], ["N", 0.1667, 0.8333, 0.1832], ["N", 0.0, 0.0, 0.1832], ["N", 0.1667, 0.3333, 0.1832], ["N", 0.3333, 0.6667, 0.1832], ["N", 0.3333, 0.1667, 0.1832], ["N", 0.5, 0.5, 0.1832], ["N", 0.6667, 0.8333, 0.1832], ["N", 0.5, 0.0, 0.1832], ["N", 0.6667, 0.3333, 0.1832], ["N", 0.8333, 0.6667, 0.1832], ["N", 0.8333, 0.1667, 0.1832], ["Ga", 0.0, 0.5, 0.2257], ["Ga", 0.1667, 0.8333, 0.2257], ["Ga", 0.0, 0.0, 0.2257], ["Ga", 0.1667, 0.3333, 0.2257], ["Ga", 0.3333, 0.6667, 0.2257], ["Ga", 0.3333, 0.1667, 0.2257], ["Ga", 0.5, 0.5, 0.2257], ["Ga", 0.6667, 0.8333, 0.2257], ["Ga", 0.5, 0.0, 0.2257], ["Ga", 0.6667, 0.3333, 0.2257], ["Ga", 0.8333, 0.6667, 0.2257], ["Ga", 0.8333, 0.1667, 0.2257], ["N", 0.1667, 0.6667, 0.2397], ["N", 0.3333, 1.0, 0.2397], ["N", 0.1667, 0.1667, 0.2397], ["N", 0.3333, 0.5, 0.2397], ["N", 0.5, 0.8333, 0.2397], ["N", 0.5, 0.3333, 0.2397], ["N", 0.6667, 0.6667, 0.2397], ["N", 0.8333, 1.0, 0.2397], ["N", 0.6667, 0.1667, 0.2397], ["N", 0.8333, 0.5, 0.2397], ["N", 0.0, 0.8333, 0.2397], ["N", 1.0, 0.3333, 0.2397], ["H", 0.3333, 1.0, 0.2618], ["H", 0.1667, 0.1667, 0.2618], ["H", 0.3333, 0.5, 0.2618], ["H", 0.5, 0.8333, 0.2618], ["H", 0.6667, 0.6667, 0.2618], ["H", 0.6667, 0.1667, 0.2618], ["H", 0.8333, 0.5, 0.2618], ["H", 0.0, 0.8333, 0.2618], ["H", 1.0, 0.3333, 0.2618], ["O", 0.2633, 0.5571, 0.8092], ["Zr", 0.9531, 0.9252, 0.8881], ["Zr", 0.189, 0.6893, 0.6747], ["O", 0.5865, 0.0458, 0.8522], ["Al", 0.1926, 0.0715, 0.8298], ["O", 0.6794, 0.0424, 0.9078], ["O", 0.3154, 0.888, 0.7015], ["O", 0.0304, 0.192, 0.7995], ["O", 0.2937, 0.3427, 0.7551], ["O", 0.8251, 0.0259, 0.6994], ["O", 0.111, 0.4448, 0.7681], ["O", 0.8105, 0.6891, 0.9008], ["O", 0.8206, 0.8796, 0.8075], ["Zr", 0.0903, 0.5796, 0.7946], ["Al", 0.3523, 0.7046, 0.8304], ["O", 0.91, 0.2003, 0.8522], ["Zr", 0.8545, 0.4692, 0.6745], ["O", 0.0713, 0.1198, 0.9026], ["Zr", 0.0847, 0.267, 0.8778], ["Zr", 0.9735, 0.8176, 0.6743], ["O", 0.9757, 0.6849, 0.7866], ["Zr", 0.6004, 0.888, 0.8714], ["O", 0.8182, 0.4746, 0.9129], ["O", 0.8317, 0.9092, 0.9236], ["O", 0.505, 0.0065, 0.6501], ["O", 0.2894, 0.0451, 0.7619], ["O", 0.5832, 0.2372, 0.814], ["Zr", 0.8965, 0.7495, 0.8176], ["O", 0.69, 0.7221, 0.7561], ["O", 0.4843, 0.4913, 0.7907], ["Al", 0.7161, 0.2601, 0.7278], ["Al", 0.7407, 0.9883, 0.9381], ["Zr", 0.2293, 0.3628, 0.797], ["O", 0.2045, 0.7307, 0.8324], ["O", 0.3419, 0.6625, 0.6521], ["O", 0.8026, 0.1481, 0.9577], ["O", 0.5143, 0.8035, 0.6993], ["O", 0.5874, 0.238, 0.753], ["O", 0.8585, 0.2682, 0.7476], ["Zr", 0.7768, 0.2532, 0.8321], ["Zr", 0.5005, 0.5507, 0.7472], ["Zr", 0.6545, 0.9825, 0.6766], ["O", 0.1075, 0.9273, 0.8069], ["O", 0.1508, 0.8155, 0.9598], ["O", 0.5285, 0.8166, 0.822], ["Zr", 0.8622, 0.9049, 0.7307], ["Zr", 0.183, 0.8134, 0.8717], ["Al", 0.8984, 0.0569, 0.8278], ["O", 0.7562, 0.5367, 0.8341], ["O", 0.02, 0.1641, 0.7434], ["O", 0.6501, 0.8359, 0.961], ["O", 0.6328, 0.8123, 0.6508], ["O", 0.3637, 0.2035, 0.7056], ["O", 0.9835, 0.9837, 0.6473], ["O", 0.2842, 0.0217, 0.8551], ["O", 0.1443, 0.6631, 0.909], ["Zr", 0.192, 0.1383, 0.7352], ["Zr", 0.4211, 0.0773, 0.6817], ["O", 0.7005, 0.3402, 0.6489], ["O", 0.0505, 0.07, 0.8483], ["Zr", 0.069, 0.3716, 0.7262], ["O", 0.0128, 0.6711, 0.693], ["O", 0.9321, 0.426, 0.8155], ["O", 0.549, 0.4836, 0.9082], ["O", 0.5591, 0.7308, 0.9039], ["Zr", 0.5273, 0.3953, 0.8223], ["O", 0.1743, 0.2953, 0.6482], ["Zr", 0.3595, 0.7843, 0.735], ["Zr", 0.6305, 0.8481, 0.7832], ["Zr", 0.5078, 0.3322, 0.9416], ["Zr", 0.6726, 0.6904, 0.9323], ["O", 0.1752, 0.8473, 0.6507], ["O", 0.7569, 0.4151, 0.7109], ["O", 0.5433, 0.5201, 0.9621], ["O", 0.2537, 0.3838, 0.8504], ["O", 0.8258, 0.1235, 0.6487], ["O", 0.8509, 0.6493, 0.6486], ["Zr", 0.9972, 0.146, 0.6738], ["Zr", 0.1337, 0.4764, 0.9342], ["O", 0.9542, 0.3409, 0.6914], ["O", 0.3664, 0.1873, 0.6506], ["O", 0.0593, 0.0177, 0.6993], ["O", 0.3406, 0.198, 0.9612], ["O", 0.9663, 0.3284, 0.9086], ["O", 0.4537, 0.5289, 0.7027], ["Zr", 0.765, 0.2664, 0.9214], ["O", 0.9901, 0.5147, 0.9583], ["O", 0.4657, 0.9729, 0.961], ["O", 0.0348, 0.923, 0.7497], ["O", 0.3056, 0.6636, 0.957], ["O", 0.5032, 0.9406, 0.766], ["O", 0.9928, 0.7907, 0.8559], ["O", 0.7873, 0.9216, 0.8614], ["O", 0.2111, 0.764, 0.7647], ["Zr", 0.4775, 0.0996, 0.7792], ["O", 0.041, 0.5332, 0.6484], ["O", 0.5471, 0.2118, 0.9138], ["O", 0.6065, 0.1192, 0.7017], ["O", 0.7716, 0.0961, 0.8042], ["O", 0.314, 0.2318, 0.8127], ["O", 0.4984, 0.3131, 0.8637], ["Al", 0.128, 0.8678, 0.7723], ["O", 0.4411, 0.6832, 0.759], ["Zr", 0.3169, 0.8373, 0.9369], ["Zr", 0.3465, 0.3419, 0.6755], ["Al", 0.4925, 0.6657, 0.6722], ["O", 0.3723, 0.9227, 0.8955], ["O", 0.7684, 0.9877, 0.7562], ["Zr", 0.9667, 0.6683, 0.93], ["O", 0.8394, 0.6888, 0.9598], ["O", 0.7246, 0.3017, 0.8722], ["O", 0.48, 0.5125, 0.6499], ["O", 0.2159, 0.6012, 0.7133], ["O", 0.2417, 0.43, 0.9051], ["O", 0.3874, 0.6974, 0.8669], ["O", 0.8128, 0.7661, 0.6998], ["Al", 0.8921, 0.1561, 0.7709], ["Zr", 0.4885, 0.1278, 0.8734], ["O", 0.6706, 0.327, 0.9607], ["Zr", 0.4139, 0.5346, 0.8795], ["Zr", 0.7006, 0.4884, 0.8776], ["O", 0.1461, 0.3561, 0.9624], ["O", 0.5573, 0.5553, 0.8513], ["O", 0.083, 0.8564, 0.9065], ["O", 0.1748, 0.2891, 0.7018]]}, "definitions": "The barrier for holes is the channel's valence edge less the insulator's, and that for electrons is the insulator's conduction edge less the channel's. By our own rule, the glass's valence edge passes over one filled level for every 20 anions, which in oxides usually puts it 0.2 to 0.7 eV under the highest, and with nitrogen can put it further. Its conduction edge passes over up to as many empty levels that are spread over fewer than ten atoms.", "run_times": ["r²SCAN and HSE06 on the channel's crystal (4 atoms): 11 s on 16 vCPUs (Intel Xeon).", "melt, quench and vibrations of the glass with PET-MAD, 6 runs (116 atoms): 927 to 3,151 s each on 4 vCPUs (AMD EPYC, Intel Xeon).", "r²SCAN relaxation of the glass in the DFT code, 6 runs (116 atoms): 116 to 660 s each on 16 vCPUs (AMD EPYC, Intel Xeon).", "levels of the glass in the DFT code, once with HSE06 and twice with dielectric-dependent PBE0, 6 runs (116 atoms): 345 to 671 s each on 16 vCPUs (AMD EPYC, Intel Xeon).", "melt and quench of the insulator on the channel with PET-MAD, 10 runs (293 atoms): 1,340 to 3,391 s each on 16 vCPUs (AMD EPYC, Intel Xeon).", "r²SCAN relaxation of the stack in the DFT code, 10 runs (383 atoms): 387 to 665 s each on 16 vCPUs (AMD EPYC, Intel Xeon)."]}